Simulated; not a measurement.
{"formula": "MgTaN2", "space_group": "P4/mmm", "property": "plasma frequency and Fermi velocity", "method": {"name": "r²SCAN", "program": "The DFT code and BoltzTraP2 26.3.1", "known_error": "In our tests on 28 metals, its plasma frequencies missed the measured ones by 13% in the median and were mostly too high, most of all in the magnets Fe and FeSn, at 1.7 and 2.6 times the measured."}, "notes": ["BoltzTraP2 interpolated the bands from 432 irreducible k-points. The sums over the Fermi surface are at 300 K, without spin–orbit coupling. The plasma frequency is Drude's, unscreened. All electrons are taken to have one mean free path λ, which isn't calculated. Correlations that make electrons heavier are left out."], "values": {"plasma_frequency_eV": 6.75, "rms_fermi_velocity_1e5_m_per_s": 10.2, "resistivity_times_mean_free_path_1e-16_ohm_m2": 11.2, "lowest_plasma_frequency_eV": 6.52, "highest_plasma_frequency_eV": 6.86, "resistivity_times_mean_free_path_along_best_axis_1e-16_ohm_m2": 11.0, "resistivity_times_mean_free_path_along_worst_axis_1e-16_ohm_m2": 11.6}, "structure": {"cell": {"a": 3.085, "c": 4.26}, "sites": [["Mg", "1a", 0, 0, 0], ["Ta", "1d", 0.5, 0.5, 0.5], ["N", "1b", 0, 0, 0.5], ["N", "1c", 0.5, 0.5, 0]], "relaxed_in": "r²SCAN", "starting_structure": "a calculated one from the Alexandria database"}, "ground_state": {"method": "r²SCAN", "program": "dft", "energy_above_hull_meV_per_atom": 95, "magnetic_order": "none"}, "notes_on_the_results": {"notes": ["The plasma frequency is 6.86 eV in the ab plane and 6.52 along c, with a root mean square of 6.75. On their own k-mesh, these sums have 0.17 states per eV and atom at the Fermi level.", "The resistivity times λ is 11.0 × 10⁻¹⁶ Ω m² in the ab plane and 11.6 along c, with a harmonic mean of 11.2.", "The remaining notes are on the crystal's structure and ground state.", "Another structure of this formula, one from the Materials Project in space group I4_1/amd, lies 23 meV per atom below the crystal."]}, "run_times": {"this_property": ["r²SCAN single point with band energies, 3 runs (4 atoms, 1,134 k-points): from 6 s (bands at 168 k-points) to 8 s (bands at 432 k-points) on 4 vCPUs (AMD EPYC), summing to 21 s.", "BoltzTraP2, band interpolation and Boltzmann transport, 2 runs (4 atoms, 2 bands): 5 s (168 irreducible k-points) and 5 s (432 irreducible k-points) on 4 vCPUs (AMD EPYC).", "Together these used 2.1 vCPU-minutes."]}}